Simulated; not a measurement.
{"material": "amorphous Zn₃₆In₂₄Sn₂₂Mg₁₈ oxide", "nominal_atomic_percent": {"In": 10.26, "Mg": 7.69, "O": 57.26, "Sn": 9.4, "Zn": 15.38}, "how_its_cells_were_made": "The learned potential PET-MAD-S 1.6 cooled 6 melts of about 98 atoms (starting temperature 3200 to 3900 K) at 70 to 230 K/ps, with its pressure corrected to DFT's, to 45% of their starting temperature, and then to 300 K in a few ps. VASP, in r²SCAN+rVV10 without spin, then relaxed each glass's atoms and volume at 0 K. Springs kept the hot anions from pairing. So fast a quench leaves more disorder than a real glass has, and the composition may really crystallise or unmix.", "cell": "Number 6 of 6. One cell's values scatter about the glass's.", "atoms_in_the_cell": {"In": 10, "Mg": 7, "O": 55, "Sn": 9, "Zn": 15}, "structure": {"method": "A learned potential's quench, last relaxed in r²SCAN+rVV10 by our DFT code.", "cubic_cell_side_angstrom": 10.657, "positions_angstrom": {"In": [[1.28, 0.54, 0.3], [2.14, 6.82, 3.6], [7.74, 9.59, 10.4], [8.49, 4.26, 8.35], [5.96, 3.58, 0.41], [7.73, 1.32, 8.02], [5.56, 1.04, 5.73], [4.89, 4.94, 5.57], [4.55, 8.85, 1.17], [0.67, 5.37, 7.2]], "Mg": [[2.6, 3.53, 2.77], [2.47, 7.69, 6.4], [7.64, 9.18, 5.28], [10.61, 2.25, 2.65], [5.38, 9.04, 7.82], [2.0, 10.14, 3.55], [2.59, 0.32, 7.45]], "O": [[3.96, 7.62, 7.95], [1.55, 9.23, 7.45], [9.18, 6.01, 3.64], [3.31, 0.23, 0.79], [10.5, 3.85, 9.11], [1.51, 3.56, 6.96], [7.63, 2.87, 9.64], [5.88, 1.5, 3.74], [2.57, 8.69, 4.7], [10.35, 6.08, 0.3], [1.02, 1.08, 6.24], [6.58, 10.49, 8.89], [2.01, 5.31, 2.06], [3.82, 10.09, 8.78], [3.93, 6.71, 5.26], [2.75, 1.38, 3.64], [4.22, 3.0, 1.66], [1.71, 6.64, 8.41], [0.55, 0.32, 2.33], [1.08, 6.44, 5.43], [4.14, 9.84, 3.02], [6.33, 2.58, 6.95], [6.08, 8.3, 10.51], [8.95, 2.66, 3.84], [9.3, 5.67, 6.95], [1.78, 1.45, 9.09], [8.85, 8.31, 1.09], [4.91, 9.75, 5.95], [4.06, 7.26, 2.57], [0.89, 3.35, 3.99], [8.91, 0.38, 0.85], [9.37, 8.46, 6.15], [7.15, 2.54, 1.71], [3.28, 7.47, 10.59], [5.87, 0.09, 1.17], [8.46, 10.27, 3.64], [9.74, 0.61, 8.48], [4.34, 4.72, 7.56], [0.42, 8.38, 3.23], [1.0, 9.22, 10.38], [7.57, 6.01, 8.98], [2.51, 4.54, 10.01], [9.14, 8.54, 8.95], [9.19, 2.76, 6.95], [6.74, 8.05, 6.81], [1.49, 2.62, 1.06], [4.8, 2.37, 9.71], [9.82, 3.69, 1.41], [6.55, 8.1, 3.94], [4.99, 5.38, 10.47], [7.12, 5.49, 1.56], [6.59, 4.78, 4.48], [7.63, 0.32, 6.12], [3.69, 1.7, 6.57], [3.48, 3.87, 4.54]], "Sn": [[3.64, 5.9, 8.98], [2.47, 8.6, 9.14], [0.28, 2.16, 7.88], [2.22, 2.52, 5.34], [9.74, 9.59, 2.31], [8.32, 7.31, 7.6], [4.39, 1.1, 2.38], [4.64, 8.42, 4.43], [0.73, 4.42, 0.29]], "Zn": [[6.68, 6.52, 10.64], [7.31, 0.65, 2.44], [7.04, 3.27, 3.48], [8.77, 1.55, 5.3], [10.13, 7.4, 4.72], [10.29, 7.85, 10.41], [8.7, 2.34, 0.53], [9.89, 4.36, 4.2], [3.06, 2.68, 10.42], [7.08, 6.33, 3.42], [3.66, 5.9, 1.21], [4.67, 2.86, 7.88], [4.98, 0.45, 9.98], [10.29, 9.63, 7.55], [9.05, 5.64, 1.66]]}}, "density": {"method": "The volume that VASP's r²SCAN+rVV10 gave after the learned potential's quench.", "known_error": "It was 4% from the measured density (root mean square) in 45 oxide glasses and dense films.", "g_per_cm3": 5.83}, "thermal_conductivity": {"method": "Calculated by the harmonic theory of Allen and Feldman, in r²SCAN+rVV10 without spin, by our plane-wave PAW DFT code. That relaxed the cell's atoms again at its volume, to 0.003 eV/Å, and found its force constants by perturbation theory, at 500 eV and Γ. They were interpolated to 4×4×4 wavevectors, with the long-ranged forces of the Born charges. A mode's diffusivity sums its couplings to the others by the heat flux, and we gave that sum's delta function a Gaussian's standard deviation of 1.1 meV, which is four spacings of the lower half of the modes. The modes have Bose–Einstein statistics, and the structure is frozen at every temperature. Anharmonicity, the long free paths of sound waves, any electrons' heat and a film's interfaces are left out.", "known_error": "It usually reads low, and it failed its check on films. For about 55 bulk oxide glasses at room temperature, it gave a median 0.8 of the measured value, and 0.65 to 1.1 for eight in ten. About a quarter of those were measured as diffusivities, which we multiplied by our own heat capacities. For 19 oxide and nitride films the median was 0.8 too, but that range was 0.5 to 1.6, and it predicted the changes between one laboratory's films no better than assuming none. In–Zn and In–Ga–Zn oxides read 0.45 to 0.75, and no oxide of Hf or Zr could be checked. Other temperatures are nearly unchecked, and the cold values can be much lower still, as Si₃N₄'s was at 100 K.", "at_300_k_w_per_m_k": 0.768, "along_x_y_and_z_at_300_k_w_per_m_k": [0.75, 0.804, 0.75], "by_temperature_w_per_m_k": {"100 K": 0.424, "150 K": 0.561, "200 K": 0.657, "250 K": 0.723, "300 K": 0.768, "400 K": 0.823, "500 K": 0.853, "600 K": 0.87}}, "dielectric_response": {"method": "Perturbation theory in r²SCAN+rVV10 by our DFT code, on a shifted 2×2×2 mesh, with the ions' part from the harmonic modes at Γ. One soft mode can dominate that part in a cell.", "known_error": "These weren't themselves checked against measurements. In 356 oxide cells both constants were a median 2% above those of a method in VASP, whose static constant erred by about 25% against measured oxides. That one was 1.6 to 1.8 times too high for five of nine films with much La or Zr, and only 0.4 to 0.6 of the four highest measured constants, those of Nb₂O₅, SrTa₂O₆, LaLuO₃ and a bismuth borate.", "electronic_dielectric_constant": 4.07, "static_dielectric_constant": 14.8, "mean_born_charges_e": {"In": 3.2, "Mg": 2.11, "O": -2.06, "Sn": 3.88, "Zn": 2.1}}, "notes_on_the_results": {"remarks": ["1 of the 6 melts showed Bragg peaks at first, and ended amorphous only when cooled again, faster."]}, "run_times": ["r²SCAN+rVV10 relaxation, perturbation theory with a field and Allen–Feldman sums in our DFT code (96 atoms): 501 s on 16 vCPUs (AMD EPYC)."]}